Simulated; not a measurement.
{"fragment": "AlH2(N(CH3)3)", "formula": "AlC3H11N", "face": "NiAl(100)", "about": "Part of a network of reactions for the thermal atomic layer deposition of NiAl on itself. The slab was cut from the crystal at rev-vdW-DF2's lattice (a = 2.881 Å), and is 8.6 Å thick, with its lowest 57% of atoms held and Al outermost. In rev-vdW-DF2 its surface energy is 26% above that of the lowest face that was tried, (110), at chemical potentials midway between those of the film's equilibria with its two neighbouring solids. In rev-vdW-DF2's tests of this slab with Cl, CO and an adatom, a finer k-mesh than the energies' moved an energy of adsorption by up to 0.02 eV (1.4%), a wider cell (where the site was the same) by 0.007 eV (0.4%), and more held layers by 0.03 eV (1.9%), where the percentages are of those energies' mean size.", "method": "Plane-wave PAW DFT. rev-vdW-DF2 made the structures and vibrations, from starts that learned potentials proposed, and r²SCAN+rVV10, optB88-vdW and RPBE are single points on those structures. optB88-vdW is close kin to rev-vdW-DF2, so their agreement shows little, and RPBE has no dispersion, so it binds large fragments too weakly. A star marks what is adsorbed. Each fragment is alone in its cell on a clean face, where a film that grows is crowded and rough. Energies are electronic, with no zero-point energy unless they say so. The slab is Al48Ni36, with its lowest 48 atoms held, in a cell of 1.00 nm² by 27.5 Å, with a dipole correction. Its k-mesh is 2×2 shifted for structures and 3×3 shifted for energies, which are extrapolated from a Gaussian smearing of 0.2 eV. Each energy had a search for lower electronic states. rev-vdW-DF2's also tested for a magnet, and the other methods have spin only where it found one. Free molecules and solids were relaxed in rev-vdW-DF2 too, in cells and meshes of their own, and each method has one cutoff for them and the slab. Atoms count as bonded within 1.22 times the sum of their covalent radii plus 0.1 Å, and hollows of different stacking aren't told apart. Wavenumbers are with the slab held still, so by the reduced mass the stretch of a bond to one of its atoms is too low, by up to about half where that atom is much the lighter.", "search": "The learned potential PET-MAD relaxed 112 starts, which were made by docking it at random sites. It then tried 96 changes to the lowest. Another learned potential relaxed 144 more starts. DFT relaxed 2 of the proposed structures.", "known_errors": ["Against 9 binding energies of H, O and small molecules on Ru, Rh and Ir, derived from measurements, the mean absolute error was 0.33 eV (29% of the mean size) in rev-vdW-DF2, 0.49 (43%) in r²SCAN+rVV10, 0.33 (29%) in optB88-vdW and 0.29 (25%) in RPBE. In rev-vdW-DF2, all of them were too strong. RPBE's error is mostly that of NH₃ and two alkanes, which it binds too weakly or not at all. In rev-vdW-DF2, 7 differences between them of over 0.2 eV (0.61 on average) were 25% off, and 100% had the right sign. So rev-vdW-DF2 missed our pass mark (0.2 eV and 25%, with differences under 50% off and 85% right in sign). Trends between faces are barely tested. No measured case had a halogen, a precursor or a large ligand, or was on Mo or a compound.", "In all 26 whole reactions that were checked against tabulated enthalpies (of metal halides, carbonyls and RuO₄), all four methods put the way from the gaseous precursor to the film too far uphill, by a mean 1.6 to 1.9 eV a molecule (47% to 57% of the mean size). Their spread doesn't show this error, and how it's shared among the steps is unknown.", "A random 75 early fragments were searched again, about three times as hard and from another seed. In rev-vdW-DF2 that found a state over 0.1 eV lower (3% of a mean formation energy) in 6 of them, by at most 0.8 eV. The larger ones among them had had about 50 to 65 starts on PET-MAD, where later ones have 112."], "first_starts_that_became_something_else_on_PET-MAD": {"Al(N(CH3)3)* + 2 H*": 3}, "formation_energy_eV": {"reaction": "Al(solid) + 3 CH4(g) + NH3(g) → AlH2(N(CH3)3)* + 2 H2(g)", "rev-vdW-DF2": 0.41, "r²SCAN+rVV10": 0.48, "optB88-vdW": 0.25, "RPBE": 1.87, "range": "1.62 eV, 215% of their mean size (0.23 eV without RPBE)", "signs": "agree"}, "in_rev-vdW-DF2": {"bonded": "Al to 4 Al; H to 1 Al (×2)", "bonds_to_the_slab_Å": {"Al1–Al(s)": [2.6, 2.61, 2.74, 2.75], "H15–Al(s)": [1.72], "H16–Al(s)": [1.72]}, "own_bonds_Å": {"Al1–N6": 2.08, "C2–N6": 1.48, "N6–C7": 1.48, "N6–C11": 1.49, "Al1–H15": 1.82, "Al1–H16": 1.81}, "bader_charge_e": -0.72, "bader_charges_e": {"Al1": 1.01, "C2": 0.29, "N6": -1.13, "C7": 0.28, "C11": 0.28}, "work_function_eV": {"clean": 4.22, "with_it": 2.65}, "largest_move_of_a_slab_atom_Å": 0.12, "wavenumbers_cm-1": "39 45 52 115 156 169 235 254 262 285 288 332 412 412 486 527 657 795 982 985 995 1036 1055 1079 1081 1212 1229 1230 1369 1389 1391 1421 1426 1429 1432 1439 1450 1453 1460 2921 2922 2928 3006 3008 3011 3035 3035 3043", "structure_Å": "Al1 0.00 0.00 1.64; C2 0.93 0.93 4.29; H3 0.82 1.94 3.88; H4 0.84 0.97 5.39; H5 1.92 0.55 4.02; N6 -0.11 0.05 3.72; C7 0.05 -1.34 4.22; H8 1.04 -1.71 3.92; H9 -0.72 -1.98 3.76; H10 -0.04 -1.36 5.32; C11 -1.46 0.56 4.08; H12 -1.58 1.58 3.70; H13 -1.57 0.56 5.18; H14 -2.23 -0.07 3.62; H15 -0.25 1.80 1.65; H16 1.76 0.43 1.65; Al(s) 0.44 -2.02 0.04; Al(s) -0.36 2.14 -0.03; Al(s) 2.13 0.48 -0.03; Al(s) -2.02 -0.38 0.04"}, "run_times": ["a search for a fragment's poses with the learned potential PET-MAD (100 atoms): 718 s on 16 vCPUs (Intel Xeon).", "relaxations with a learned potential, and not DFT (100 atoms): 26 s on one shared H100.", "rev-vdW-DF2 relaxation of a slab, 3 runs (84 to 100 atoms): 53 to 197 s each on 16 vCPUs (AMD EPYC, Intel Xeon).", "rev-vdW-DF2 single point on a slab, with a search for lower electronic states, 3 runs (84 to 100 atoms): 37 to 497 s each on 16 vCPUs (AMD EPYC, Intel Xeon).", "r²SCAN+rVV10 single point on a slab, with a search for lower electronic states, 2 runs (84 to 100 atoms): 130 to 251 s each on 16 vCPUs (AMD EPYC, Intel Xeon).", "optB88-vdW single point on a slab, with a search for lower electronic states, 2 runs (84 to 100 atoms): 73 to 118 s each on 16 vCPUs (Intel Xeon).", "RPBE single point on a slab, with a search for lower electronic states, 2 runs (84 to 100 atoms): 44 to 54 s each on 16 vCPUs (Intel Xeon).", "rev-vdW-DF2 force constants of an adsorbate by finite differences in the DFT code, 3 runs (100 atoms): 506 to 891 s each on 16 vCPUs (AMD EPYC, Intel Xeon)."]}